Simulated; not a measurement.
{"formula": "NaLiHSiB3O8", "space_group": "P2_1/c", "property": "relaxed structure and ground state", "method": {"name": "revPBE", "program": "dft", "in_general": "The crystal is relaxed with density functional theory in a plane-wave PAW code, using revPBE, a GGA functional, with spin. DFT starts from a learned potential's guess (PET-MAD or PET-OMat) where that lies near the starting structure, and from the starting structure too where the guess goes far. A few collinear magnetic orders are tried wherever a moment survives, and the relaxation keeps the starting symmetry unless such an order lowers it. All this is at 0 K, for perfectly ordered crystals, without zero-point energy, spin–orbit coupling, a Hubbard U or long-range dispersion forces."}, "structure": {"cell": {"a": 6.933, "b": 14.178, "c": 7.919, "beta": 124.52}, "sites": [["Na", "4e", 0.0179, 0.0079, 0.2444], ["Li", "4e", 0.4634, 0.2039, 0.1166], ["H", "4e", 0.3182, 0.6107, 0.0763], ["Si", "4e", 0.037, 0.7475, 0.7098], ["B", "4e", 0.24, 0.1541, 0.6842], ["B", "4e", 0.313, 0.6531, 0.5857], ["B", "4e", 0.4686, 0.0086, 0.7256], ["O", "4e", 0.0436, 0.1561, 0.713], ["O", "4e", 0.124, 0.6608, 0.3643], ["O", "4e", 0.1882, 0.2198, 0.516], ["O", "4e", 0.2551, 0.0536, 0.6267], ["O", "4e", 0.2637, 0.7143, 0.7101], ["O", "4e", 0.3166, 0.5499, 0.6416], ["O", "4e", 0.4607, 0.1795, 0.8742], ["O", "4e", 0.4724, 0.5883, 0.1875]], "relaxed_in": "revPBE", "starting_structure": "a measured one from the Crystallography Open Database", "before_relaxation": {"space_group": "P2_1/c", "cell": {"a": 6.762, "b": 13.802, "c": 7.688, "beta": 124.09}, "sites": [["Na", "4e", 0.0267, 0.0094, 0.2456], ["Li", "4e", 0.462, 0.1995, 0.1383], ["H", "4e", 0.301, 0.6007, 0.064], ["Si", "4e", 0.0378, 0.7461, 0.7048], ["B", "4e", 0.2096, 0.1602, 0.6623], ["B", "4e", 0.308, 0.6507, 0.584], ["B", "4e", 0.471, 0.0022, 0.714], ["O", "4e", 0.0267, 0.1517, 0.7127], ["O", "4e", 0.115, 0.6584, 0.3491], ["O", "4e", 0.1843, 0.2241, 0.5105], ["O", "4e", 0.2543, 0.0506, 0.6239], ["O", "4e", 0.2673, 0.7182, 0.7102], ["O", "4e", 0.3154, 0.544, 0.648], ["O", "4e", 0.4511, 0.1725, 0.8802], ["O", "4e", 0.4701, 0.5949, 0.1638]]}}, "values": {"volume_Å3_per_atom": 10.69, "density_g_per_cm3": 2.27, "formation_energy_eV_per_atom": -2.216, "band_gap_eV": 5.3, "least_direct_gap_eV": 5.3, "magnetic_order": "none"}, "measured": ["Measured at 298 K: a = 6.762 Å, b = 13.802 Å, c = 7.688 Å and β = 124.09° (Whitfield et al., Acta Crystallographica B, 2007; COD 2102838). The relaxed volume is 7.9% larger. In the measured cell, the relaxed fractional coordinates put every atom within 0.20 Å of its measured place."], "notes_on_the_results": {"notes": ["Relaxed NaLiHSiB₃O₈: space group P2_1/c, 60 atoms in the primitive cell, 10.69 Å³ per atom, 2.27 g/cm³", "Neighbours: Na has 6 O at 2.33 to 2.75 Å. Li has 4 O at 1.93 to 2.12 Å [LiO₄ tetrahedron, uneven bonds, angles 103 to 119°; 1 more O at 2.63 Å]. H has 1 O at 0.98 Å, and faces 1 O at 2.33 Å (O–H···O 174°). Si has 4 O (2 at 1.64, 1 at 1.65 and 1 at 1.66 Å) [SiO₄ tetrahedron, angles 106 to 114°]. B1 and B2 have 4 O at 1.46 to 1.52 Å. B3 has 3 O (2 at 1.38 and 1 at 1.41 Å). O1 and O2 have 1 B at 1.48 to 1.50 Å, 1 Si at 1.65 to 1.66 Å (B–O–Si 126 to 130°) and 1 Na at 2.33 to 2.42 Å. O3 and O5 have 1 B at 1.49 Å, 1 Si at 1.64 Å (B–O–Si 138°) and 1 Li at 1.93 to 1.97 Å. O4 and O6 have 2 B at 1.38 to 1.52 Å (118 to 120° apart) and 2 Na at 2.58 to 2.75 Å. O7 has 2 B at 1.46 Å (122° apart) and 1 Li at 1.94 Å. O8 has 1 H at 0.98 Å, 1 B at 1.41 Å and 1 Li at 2.12 Å. The shortest Li–Si distance is 2.99 Å, Na–Si 3.53 Å, Na–Na 3.74 Å and Si–Si 3.96 Å.", "DFT ends in this structure both from the starting structure and from a learned potential's guess.", "Formation energy: −2.216 eV per atom, from bcc Na (space group Im-3m), bcc Li (space group Im-3m), H₂ molecules, Si (space group Fd-3m), α-rhombohedral B (space group R-3m) and O₂ molecules.", "Magnetism: no moments survive from a start with parallel spins.", "Band gap (revPBE): 5.30 eV, direct, at Γ."]}, "run_times": {"this_calculation": ["The learned potential PET-MAD, first guess at the structure, which DFT may not use (60 atoms): 22 s on 4 vCPUs (AMD EPYC).", "revPBE single point, 3 runs (60 atoms): from 9 s (18 k-points, spin-polarised) to 12 s (64 k-points) on 16 vCPUs (AMD EPYC), summing to 32 s.", "revPBE relaxation, 2 runs (60 atoms, 8 steps): 14 s (18 k-points) and 18 s (12 k-points) on 16 vCPUs (AMD EPYC).", "revPBE single point with band energies, 2 runs (60 atoms, 18 k-points): 17 s (bands at 5 k-points) and 32 s (bands at 55 k-points) on 16 vCPUs (AMD EPYC).", "Together these used 32 vCPU-minutes."]}}